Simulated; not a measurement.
{"formula": "C8H9NS", "space_group": "P2_1/c", "property": "relaxed structure and formation energy", "method": {"name": "r²SCAN+rVV10", "program": "dft", "known_error": "On molecular and organic crystals with hydrogen in our tests, none with a Hubbard U, it put 14 formation energies 0.1 eV per atom below their measured enthalpies, and made volumes 5% too small, on average. Its competing phases and elements may have used any of our builds. Put on one zero, their energies agreed within 0.13 meV per atom in nine of ten, but about one magnetic run in fifty ended in another state."}, "notes": ["The hull is built from a list of measured and predicted phases of these elements, in the same method. Most of those were relaxed by a learned potential and then loosely by DFT, which in a few left the potential's cell as it was.", "The formation energy leaves out zero-point energy, which matters with so much hydrogen, and in our tests those of compounds rich in N–H bonds lay 0.06 to 0.19 eV per atom below their measured enthalpies.", "The cohesive energy is relative to free atoms, and not to free molecules.", "An organic compound can lie far above the hull and still keep, since its bonds change only over high barriers.", "The groups are judged by their atoms' distances, and leave out bonds to metals.", "A label such as C1 counts that element's sites, in the structure's order.", "The formation energy is relative to graphite, H₂ molecules, N₂ molecules and orthorhombic S₈.", "Our list of phases has no other structure of this formula, so none was compared.", "In a crystal of molecules, the gap in r²SCAN+rVV10 was typically 35 to 45% narrower than by G₀W₀ in our tests."], "values": {"formation_energy_eV_per_atom": -0.059, "energy_above_hull_meV_per_atom": 137, "cohesive_energy_eV_per_atom": 4.83, "band_gap_eV": 3.19, "gap_is_direct": false, "least_direct_gap_eV": 3.22, "density_g_per_cm3": 1.38, "volume_Å3_per_atom": 9.6, "magnetic_order": "none", "covalent_groups_of_non_metals_per_formula_unit": {"C8H9NS": 1}, "dimensions_of_bonding": 0, "is_polar": false, "nearest_neighbours_Å": {"H–N": 1.01, "C–H": 1.08, "C–N": 1.32, "C–C": 1.39, "C–S": 1.67}, "neighbours": {"C1, C2, C4 and C6": "1 H at 1.08 to 1.09 Å and 2 C at 1.39 to 1.40 Å (C–C–C 119 to 122°)", "C3 and C5": "3 C at 1.40 to 1.50 Å", "C7": "1 N at 1.32 Å, 1 C at 1.49 Å (N–C–C 116°) and 1 S at 1.67 Å", "C8": "3 H (2 at 1.09 and 1 at 1.10 Å) and 1 C at 1.50 Å", "H1, H2, H4, H6, H7, H8 and H9": "1 C at 1.08 to 1.10 Å", "H3": "1 N at 1.01 Å", "H5": "1 N at 1.02 Å, facing 1 S at 2.49 Å (N–H···S 158°)", "N": "2 H at 1.01 and 1.02 Å (117° apart) and 1 C at 1.32 Å", "S": "1 C at 1.67 Å"}, "lowest_mixture_of_other_formulas": [{"formula": "C", "share_of_atoms": 0.355}, {"formula": "CH4", "space_group": "I-43m", "share_of_atoms": 0.329, "formation_energy_eV_per_atom": -0.258, "structure_is_from": "the Materials Project"}, {"formula": "(NH4)2S", "space_group": "Fm-3m", "share_of_atoms": 0.217, "formation_energy_eV_per_atom": -0.377, "structure_is_from": "OQMD"}, {"formula": "(NH4)2S5", "space_group": "P2_1/c", "share_of_atoms": 0.099, "formation_energy_eV_per_atom": -0.3, "structure_is_from": "the Materials Project"}], "energy_above_that_mixture_meV_per_atom": 137}, "structure": {"cell": {"a": 7.054, "b": 10.783, "c": 9.635, "beta": 95.25}, "sites": [["C", "4e", 0.036, 0.0314, 0.186], ["C", "4e", 0.0747, 0.6937, 0.1145], ["C", "4e", 0.1104, 0.1458, 0.3972], ["C", "4e", 0.1455, 0.5828, 0.3285], ["C", "4e", 0.1675, 0.061, 0.2985], ["C", "4e", 0.202, 0.6636, 0.2278], ["C", "4e", 0.2452, 0.1944, 0.5122], ["C", "4e", 0.3578, -0.0018, 0.3141], ["H", "4e", 0.0774, 0.5346, 0.6095], ["H", "4e", 0.1168, 0.7563, 0.0346], ["H", "4e", 0.1151, 0.0931, 0.6536], ["H", "4e", 0.2455, 0.5569, 0.4159], ["H", "4e", 0.2978, 0.1867, 0.7258], ["H", "4e", 0.3444, 0.7022, 0.2374], ["H", "4e", 0.3482, 0.5906, 0.8687], ["H", "4e", 0.4078, 0.5211, 0.7124], ["H", "4e", 0.4651, 0.054, 0.3738], ["N", "4e", 0.2175, 0.1563, 0.6388], ["S", "4e", 0.4125, 0.203, 0.9775]], "relaxed_in": "r²SCAN+rVV10", "before_relaxation": {"source": "a measured one from the Crystallography Open Database", "space_group": "P2_1/c", "cell": {"a": 7.261, "b": 11.031, "c": 9.623, "beta": 95.41}, "sites": [["C", "4e", 0.0298, 0.0313, 0.1874], ["C", "4e", 0.0665, 0.6954, 0.1149], ["C", "4e", 0.1126, 0.1473, 0.3946], ["C", "4e", 0.1459, 0.5822, 0.3247], ["C", "4e", 0.1627, 0.0622, 0.2964], ["C", "4e", 0.1951, 0.6642, 0.2249], ["C", "4e", 0.2488, 0.1941, 0.5086], ["C", "4e", 0.3499, 0.0019, 0.3075], ["H", "4e", 0.0605, 0.5261, 0.6198], ["H", "4e", 0.1004, 0.7499, 0.0452], ["H", "4e", 0.137, 0.1045, 0.6478], ["H", "4e", 0.2323, 0.561, 0.4011], ["H", "4e", 0.292, 0.1814, 0.708], ["H", "4e", 0.3156, 0.6986, 0.2321], ["H", "4e", 0.3468, 0.5709, 0.8656], ["H", "4e", 0.3812, 0.5208, 0.7142], ["H", "4e", 0.4432, 0.0582, 0.3501], ["N", "4e", 0.2245, 0.1557, 0.6355], ["S", "4e", 0.4125, 0.2071, 0.9736]]}}, "measured": ["Measured at 100 K: a = 7.261 Å, b = 11.031 Å, c = 9.623 Å and β = 95.41° (Eccles et al., Crystal Growth & Design, 2014; COD 4510578). The relaxed volume is 4.9% smaller. In the measured cell, the relaxed fractional coordinates put every atom but H within 0.10 Å of its measured place, and every H within 0.27 Å. A measured place of H is often rough, above all where it was found with X-rays, which hardly see H and put it too near the atom that it is bonded to."], "notes_on_the_results": {"notes": ["DFT reaches this structure both by itself and after a learned potential has taken the relaxation's first steps. No distortion of lower symmetry was looked for, except any that an order of spins or orbitals brings, so the crystal may be unstable against one.", "The strongest bonds, judged by their lengths, form separate C₈H₉NS groups, and the shortest contact between those is H–H at 2.31 Å. Between atoms other than H it is C–N at 3.23 Å.", "No moments survive from a start with parallel spins.", "The band gap is indirect, from Γ to a point near k = (0, 0.25, 0.33). At their nearest, the two edges' k-points lie 0.26 Å⁻¹ apart. The least direct gap lies at Γ. Here k is in the reciprocal axes of the conventional cell."]}, "run_times": {"relaxation_and_ground_state": ["The learned potential PET-MAD, first guess at the structure, which DFT may not use (76 atoms): 41 s on 4 vCPUs (Intel Xeon).", "r²SCAN+rVV10 single point, 2 runs (76 atoms, 12 k-points, spin-polarised): 12 to 14 s each on 16 vCPUs (AMD EPYC).", "r²SCAN+rVV10 relaxation, 5 runs (76 atoms): from 11 s (16 k-points, 2 steps) to 40 s (60 k-points, 2 steps) on 16 vCPUs, summing to 2.1 min.", "r²SCAN+rVV10 single point with band energies, 2 runs (76 atoms, 16 k-points): 16 s (bands at 51 k-points) and 20 s (bands at 17 k-points) on 16 vCPUs.", "Together these used 53 vCPU-minutes."]}}